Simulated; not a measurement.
{"formula": "LiCdInSe3", "space_group": "Cm", "property": "refractive index and optical absorption", "method": {"name": "r²SCAN+rVV10 by independent particles, moved to HSE06's gap, without excitons, local fields, phonons or spin–orbit coupling", "program": "dft", "known_error": "In our tests on 54 crystals with direct gaps over 1.2 eV, it missed the refractive index measured below the gap by 3% on average, while Abbe numbers were about a quarter too high, and absorption near the edge was often only half the measured."}, "notes": ["The onsets share the error of HSE06's gap. In our tests on 150 semiconductors to which it gave 1 to 4 eV, HSE06 missed the measured gap by 0.3 eV on average, and was up to about 1 eV too narrow in ionic ones.", "The remaining notes are on the crystal's structure and ground state.", "The gap in r²SCAN+rVV10 is typically 20 to 30% too narrow, by our tests."], "caution": "Some of these results are doubtful; see the notes after them.", "structure": {"cell": {"a": 14.008, "b": 4.215, "c": 5.971, "beta": 115.11}, "sites": [["Li", "2a", 0, 0, 0], ["Cd", "2a", 0.3386, 0, 0.3228], ["In", "2a", 0.6633, 0, 0.6369], ["Se", "2a", 0.1614, 0, 0.9007], ["Se", "2a", 0.5026, 0, 0.2223], ["Se", "2a", 0.8381, 0, 0.5898]], "relaxed_in": "r²SCAN+rVV10", "starting_structure": "a calculated one, made by putting other elements into a structure from the Materials Project or the Crystallography Open Database and relaxing it with the learned potential PET-OMat"}, "values": {"refractive_index_at_long_wavelengths": 2.39, "electronic_permittivity": 5.71, "refractive_index_at_589_nm": 2.66, "refractive_index_at_589_nm_by_polarisation": {"at 52° from a": 2.64, "along b": 2.67, "at 27° from c": 2.68}, "birefringence_at_long_wavelengths": 0.032, "birefringence_at_589_nm": 0.043, "abbe_number": null, "onset_of_direct_absorption_at_1_per_μm_eV": 2.16, "onset_above_band_gap_eV": 0.12, "onset_of_direct_absorption_at_10_per_μm_eV": 3.22, "direct_absorption_at_589_nm_per_μm": 0.6, "efficiency_of_an_ideal_solar_cell_0.5_μm_thick_by_direct_absorption_percent": 19.0}, "ground_state": {"method": "r²SCAN+rVV10", "program": "dft", "energy_above_hull_meV_per_atom": 9, "magnetic_order": "none"}, "notes_on_the_results": {"notes": ["Every transition is moved up by 0.50 eV, which makes the least direct gap 2.04 eV, as in HSE06. That is also its band gap.", "The transition across r²SCAN+rVV10's least direct gap, at Γ, is allowed: its Kane energy 2|p|²/m is 2.16 eV, as a mean over polarisations. Another strong transition lies only 0.14 eV higher, and isn't counted.", "Some polarisation reaches 1 per μm at 2.07 eV, and at 2.22 eV all of them do, a spread of 0.15 eV. The first polarisation lies along b and the last at 53° from a, 90° apart.", "Up to 9 eV, the mean ε₂, smoothed by 0.1 eV, has a peak of 9.0 at 6.0 eV.", "Light of 589 nm lies above the direct gap, so the index there is the real part of a complex one, which we haven't tested and which can change fast with the wavelength. The mean index rises by 0.1411 from 656 to 486 nm, for an Abbe number of 11.8, which doesn't count, since the crystal absorbs at or near those wavelengths.", "Sunlight (AM1.5G) offers 13.7 mA/cm² above the band gap of 2.04 eV, of which a film 500 nm thick on a mirror, with no reflection at its front, absorbs 11.9. With only the radiative loss of a perfect absorber with that gap, a film's efficiency would be 19.0%.", "Spin–orbit coupling, which is left out, narrows the band gap by 0.08 eV, and may move the onsets by as much."]}, "run_times": {"this_property": ["HSE06 single point (6 atoms, 72 k-points): 10 s on 16 vCPUs (AMD EPYC).", "r²SCAN+rVV10 single point with independent-particle optics (6 atoms, 120 k-points, 60-point k-mesh for the optics, 72 bands, k·p interpolation between the k-points): 48 s on 4 vCPUs (Intel Xeon 6975P-C).", "r²SCAN+rVV10 single point with independent-particle optics (6 atoms, 120 k-points, 1 k-point for the optics, 12 empty bands): 21 s on 4 vCPUs (AMD EPYC 9R45).", "Together these used 7.3 vCPU-minutes."]}}